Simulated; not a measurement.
{"formula": "LiCeSbO", "space_group": "P4/nmm", "property": "relaxed structure and formation energy", "method": {"name": "r²SCAN", "program": "dft", "known_error": "On compounds other than oxides and halides in our tests, it missed measured formation enthalpies by 0.06 eV per atom and volumes by 1.6% on average. Its competing phases and elements may have used any of our builds. Put on one zero, their energies agreed within 0.13 meV per atom in nine of ten, but about one magnetic run in fifty ended in another state."}, "notes": ["A learned potential took the relaxation's first steps, and DFT finished it. No distortion of lower symmetry was looked for, except any that an order of spins or orbitals brings, so the crystal may be unstable against one.", "The values with spin–orbit coupling rest on a further run, with no atom moved and the spins started along c. All the others leave it out.", "The hull is built from a list of measured and predicted phases of these elements, in the same method. Most of those were relaxed by a learned potential and then loosely by DFT, which in a few left the potential's cell as it was.", "The states at the Fermi level are averaged over about 0.1 eV.", "The formation energy is relative to bcc Li, fcc Ce, rhombohedral Sb and O₂ molecules.", "Our list of phases has no other structure of this formula, so none was compared.", "r²SCAN leaves the 4f electron of trivalent Ce at the Fermi level, which can make an insulator a metal. A partly filled 4f shell has several states in r²SCAN, and a calculation can end in one that is up to 0.1 eV per atom above the lowest.", "r²SCAN can give a metal moments that are too large, or that the real one lacks, and can choose the wrong order.", "The moment on Ce is the spin alone, without the orbital moment, which opposes the spin and is usually larger."], "values": {"formation_energy_eV_per_atom": -2.045, "energy_above_hull_meV_per_atom": 34, "cohesive_energy_eV_per_atom": 4.78, "band_gap_eV": 0.0, "states_at_fermi_level_per_eV_per_atom": 0.58, "unenhanced_sommerfeld_coefficient_mJ_per_K2_per_mol_of_atoms": 1.37, "density_g_per_cm3": 5.78, "volume_Å3_per_atom": 20.45, "magnetic_order": "antiferromagnetic", "kind_of_order_is_decided_in_this_method": true, "net_moment_μB_per_formula_unit": 0.0, "formation_energy_with_spin_orbit_eV_per_atom": -2.05, "band_gap_with_spin_orbit_eV": 0.0, "states_at_fermi_level_with_spin_orbit_per_eV_per_atom": 0.59, "dimensions_of_bonding": 3, "is_polar": false, "nearest_neighbours_Å": {"Ce–O": 2.35, "Li–Sb": 2.8}, "neighbours": {"Li": "4 Sb at 2.80 Å and 4 Li at 2.86 Å", "Ce": "4 O at 2.35 Å, 4 Sb at 3.42 Å and 4 Ce at 3.72 Å", "Sb": "4 Li at 2.80 Å and 4 Ce at 3.42 Å", "O": "4 Ce at 2.35 Å [OCe₄ tetrahedron, angles 105 to 119°]"}, "lowest_mixture_of_other_formulas": [{"formula": "Ce2SbO2", "space_group": "I4/mmm", "share_of_atoms": 0.625, "formation_energy_eV_per_atom": -2.926, "structure_is_from": "the Materials Project"}, {"formula": "Li2Sb", "space_group": "P-62c", "share_of_atoms": 0.375, "formation_energy_eV_per_atom": -0.666, "structure_is_from": "the Materials Project"}], "energy_above_that_mixture_meV_per_atom": 34}, "structure": {"origin_choice": 2, "cell": {"a": 4.039, "c": 10.03}, "sites": [["Li", "2a", 0.75, 0.25, 0], ["Ce", "2c", 0.25, 0.25, 0.3808], ["Sb", "2c", 0.25, 0.25, 0.8073], ["O", "2b", 0.75, 0.25, 0.5]], "relaxed_in": "r²SCAN", "before_relaxation": {"source": "a calculated one from the Alexandria database", "space_group": "P4/nmm", "origin_choice": 2, "cell": {"a": 4.041, "c": 9.827}, "sites": [["Li", "2a", 0.75, 0.25, 0], ["Ce", "2c", 0.25, 0.25, 0.3776], ["Sb", "2c", 0.25, 0.25, 0.8047], ["O", "2b", 0.75, 0.25, 0.5]]}}, "notes_on_the_results": {"notes": ["Through its 4 O, Ce shares edges with 4 Ce, and corners with 4 Ce (Ce–O–Ce 119°). That count leaves out Li and Sb.", "In its magnetic order, a distortion strains the crystal by up to 2.1% and shifts atoms by up to 0.07 Å, which is averaged out in the structure that is given. Before that averaging, Ce has 4 O (2 at 2.31 and 2 at 2.38 Å)."]}, "run_times": {"relaxation_and_ground_state": ["The learned potential PET-MAD, first guess at the structure, which DFT may not use (8 atoms): 15 s on 4 vCPUs (AMD EPYC).", "r²SCAN single point, 9 runs: from 11 s (8 atoms, 196 k-points, light settings) to 40 s (8 atoms, 576 k-points, spin-polarised) on 4 vCPUs (Intel Xeon), summing to 3.2 min.", "r²SCAN single point, 5 runs (spin-polarised): from 7 s (16 atoms, 108 k-points, light settings) to 61 s (16 atoms, 288 k-points) on 16 vCPUs, summing to 2.3 min.", "r²SCAN relaxation, 2 runs (spin-polarised): 20 s (8 atoms, 256 k-points, 6 steps) and 1.7 min (16 atoms, 288 k-points, 9 steps) on 16 vCPUs (Intel Xeon).", "r²SCAN single point with band energies (16 atoms, 288 k-points, bands at 218 k-points, spin-polarised): 2.2 min on 16 vCPUs (Intel Xeon).", "r²SCAN single point with density of states (16 atoms, 72 k-points, 576-point k-mesh for the density of states, spin-polarised): 47 s on 16 vCPUs (Intel Xeon).", "r²SCAN+SOC single point with density of states (16 atoms, 72 k-points, 576-point k-mesh for the density of states): 2.5 min on 16 vCPUs (Intel Xeon).", "Together these used 2.9 vCPU-hours."]}}